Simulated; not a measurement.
{"formula": "Cs4CeF7", "space_group": "C2/m", "property": "electric field gradients and quadrupole couplings", "method": {"name": "r²SCAN+U (U = 1 eV on Ce)", "program": "dft", "known_error": "In our tests on 74 crystals, none a known magnet or with a U, 83 quadrupole couplings lay typically 10% from the measured ones, but small ones can be far off, and in four salts with nearly degenerate d orbitals Fe's Mössbauer splittings were mostly 1.6 to 3 times too large."}, "notes": ["The gradients are for atoms at rest. Vzz is the tensor's principal value of largest size. A coupling is the size of eQVzz/h, for the isotope's tabulated quadrupole moment Q (Stone, IAEA, INDC(NDS)-0833, 2021). A site's number counts its element's sites in the structure's order.", "Spin–orbit coupling is left out, which can move the gradients at and beside Ce. In our tests it moved some heavy elements' by next to nothing, and Bi's in Bi₂Se₃ by over half.", "The gradients are those of the magnetic state, whose order, uneven filling of the orbitals or slight distortion can give a site a gradient or an asymmetry that the structure's symmetry forbids. Where it makes a site's atoms differ, the largest is given. An NQR line leaves out the hyperfine field of that order, which would split it.", "The remaining notes are on the crystal's structure and ground state.", "In our tests on UO₂, CeO₂ and CeF₃, the gap in r²SCAN+U was about 1 to 3 eV too narrow (against the measured gaps in Chen and Kaltsoyannis, J. Phys. Chem. C 126, 11426, 2022; Lukens et al., Chemical Science, 2023; and Itoh et al., Journal of Luminescence, 2009).", "r²SCAN+U can choose the wrong magnetic order, or give one to a crystal that really has none."], "caution": "Some of these results are doubtful; see the notes after them.", "structure": {"cell": {"a": 14.724, "b": 4.708, "c": 11.22, "beta": 123.55}, "sites": [["Cs", "4i", 0.2767, 0, 0.66], ["Cs", "4i", 0.4242, 0, 0.2701], ["Ce", "2a", 0, 0, 0], ["F", "2b", 0, 0.5, 0], ["F", "4i", 0.0245, 0, 0.2198], ["F", "4i", 0.1839, 0, 0.1171], ["F", "4i", 0.3599, 0, 0.4742]], "relaxed_in": "r²SCAN+U (U = 1 eV on Ce)", "starting_structure": "a calculated one from the Alexandria database"}, "values": {"sites": {"Cs1": {"Vzz_1e21_V_per_m2": -8.84, "asymmetry": 0.35, "Vzz_axis": "along b", "isotope": "133Cs", "quadrupole_coupling_size_MHz": 0.734, "highest_NQR_line_MHz": 0.155}, "Cs2": {"Vzz_1e21_V_per_m2": -9.96, "asymmetry": 0.87, "Vzz_axis": "towards a neighbouring F", "isotope": "133Cs", "quadrupole_coupling_size_MHz": 0.826, "highest_NQR_line_MHz": 0.163}, "Ce": {"Vzz_1e21_V_per_m2": null}, "F1": {"Vzz_1e21_V_per_m2": 1.34, "asymmetry": 0.7}, "F2": {"Vzz_1e21_V_per_m2": 0.38, "asymmetry": 0.79}, "F3": {"Vzz_1e21_V_per_m2": 0.61, "asymmetry": 0.39}, "F4": {"Vzz_1e21_V_per_m2": -0.61, "asymmetry": 0.13}}}, "ground_state": {"method": "r²SCAN+U", "program": "dft", "energy_above_hull_meV_per_atom": 63, "magnetic_order": "ferromagnetic", "kind_of_order_is_decided_in_this_method": false}, "notes_on_the_results": {"notes": ["In 10²¹ V/m², Vzz comes out as +10.9 (asymmetry 0.67) at Ce. That isn't given as a value, since the f shell may be partly filled, and this calculation can't be relied on for which of its orbitals are filled.", "Where the asymmetry is near 1, Vzz's sign and axis say little.", "The remaining notes are on the crystal's structure and ground state.", "Started from a learned potential's guess instead, DFT relaxes the crystal into another form, with space group C2/m and 25.11 Å³ per atom, which is 3 meV per atom lower.", "The magnetic order is undecided, since the lowest states are too close to rank with confidence.", "The electrons with a U may settle in several states, and this is the lowest that a search found in this cell."]}, "run_times": {"this_property": ["r²SCAN+U single point with electric field gradients (12 atoms, 144 k-points, spin-polarised): 24 s on 16 vCPUs (Intel Xeon)."]}}